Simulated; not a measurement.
{"formula": "TaAs", "space_group": "I4_1md", "property": "surface energy and work function", "of": {"face": "(1 0 1)", "terminations": ["half a plane of As, with Ta at 1.10 Å beneath it as cut", "half a plane of As, with As at 0.83 Å and Ta at 1.38 Å beneath it as cut"]}, "method": {"name": "r²SCAN on a slab", "program": "our DFT code", "known_error": "In our r²SCAN tests, work functions were 0.2 eV too low on average and up to 0.7 (37 faces of 16 crystals), and five elements' mean surface energies within 21% of measurement; compounds' are untested."}, "notes": ["The surface stress is rough: in our test on one face of a metal, it went from 0.8 to 1.9 N/m with the mesh and the thickness.", "The cut leaves half of one plane on each side, and a face that ends in a whole plane can have very different values.", "The cut breaks 23.8 Ta–As (2.61 to 2.62 Å) and 14.3 Ta–Ta (3.40 to 3.44 Å) bonds per nm², for the two new faces together.", "The slab's two sides differ, so its energy and stress are their means, and any pair of numbers is in the order of the terminations.", "The slab is bare and stoichiometric. A learned potential (PET-OMat) chose its cut and starting positions, from which r²SCAN relaxed it, with its middle held. A reconstruction may have been missed, and no other thickness was tried.", "The values leave out spin–orbit coupling."], "caution": "Some of these results are doubtful; see the notes after them.", "values": {"mean_surface_energy_J_per_m2": 2.21, "work_function_eV": [4.69, 5.24], "mean_tensile_surface_stress_averaged_over_directions_N_per_m": 2.1, "outer_atoms_move_out_from_slab_middle_A": [{"As": 0.27}, {"As": -0.01}]}, "structure": {"cell": {"a": 3.442, "c": 11.713}, "sites": [["Ta", "4a", 0, 0, 0], ["As", "4a", 0, 0, 0.4174]], "relaxed_in": "r²SCAN", "starting_structure": "a calculated one from the Materials Project", "slab": {"atoms": 40, "thickness_A": 16.5, "surface_cell": {"a": 6.34, "b": 6.88, "gamma": 74.3}}}, "ground_state": {"method": "r²SCAN", "program": "our DFT code", "energy_above_hull_meV_per_atom": 0, "magnetic_order": "none"}, "notes_on_the_results": {"notes": ["Relaxing forms new Ta–As bonds of 2.56 Å in place of severed ones.", "It moves As atoms by up to 2.0 Å, so the values are of a face that has rearranged, and may no longer end as it was cut.", "Another cut of this face gives 2.38 J/m², as the mean of its two sides.", "The remaining notes are on the crystal's structure and ground state.", "Only estimates put some other structures of this formula higher, so one may still be lower. They rest partly on a stored DFT result in VASP's r²SCAN, shifted by a fit to the scale of our DFT code's r²SCAN, and partly on a structure that a learned potential relaxed, and DFT didn't.", "The ground state's bands, in r²SCAN, touch or overlap only slightly, and that functional can close a real gap."]}, "run_times": {"this_property": ["The learned potential PET-OMat, screening and relaxations of candidate slabs, 3 runs (at most 112 atoms): from 20 s (1 face) to 89 s (12 faces) on 16 vCPUs, summing to 2.6 min.", "Our DFT code, r²SCAN relaxation in a fixed cell, 4 runs (cell with vacuum): from 96 s (12 atoms, 121 k-points, 6 steps) to 23 min (24 atoms, 55 k-points, 20 steps) on 16 vCPUs, summing to 57 min.", "Our DFT code, r²SCAN single point, 5 runs: from 21 s (12 atoms, 256 k-points, cell with vacuum) to 5.7 min (40 atoms, 72 k-points, cell with vacuum) on 16 vCPUs, summing to 9.9 min.", "Our DFT code, r²SCAN single point, 3 runs (4 atoms): from 50 s (3,072 k-points) to 2.1 min (2,912 k-points) on 4 vCPUs (AMD EPYC), summing to 4.6 min.", "Together these used 19 vCPU-hours.", "These runs were for 4 cuts of its faces together."]}}